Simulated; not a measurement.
{"formula": "HfC", "space_group": "Fm-3m", "property": "relaxed structure and ground state", "method": {"name": "revPBE+D3", "program": "dft", "in_general": "The crystal is relaxed with density functional theory in a plane-wave PAW code, using revPBE+D3, with spin. That is revPBE, a GGA functional, with the D3(BJ) correction for dispersion forces. DFT starts from a learned potential's guess (PET-MAD or PET-OMat) where that lies near the starting structure, and from the starting structure too where the guess goes far. A few collinear magnetic orders are tried wherever a moment survives, and the relaxation keeps the starting symmetry unless such an order lowers it. All this is at 0 K, for perfectly ordered crystals, without zero-point energy, spin–orbit coupling or a Hubbard U."}, "values": {"volume_Å3_per_atom": 12.26, "density_g_per_cm3": 12.9, "formation_energy_eV_per_atom": -1.013, "band_gap_eV": 0.0, "magnetic_order": "none"}, "structure": {"cell": {"a": 4.611}, "sites": [["Hf", "4a", 0, 0, 0], ["C", "4b", 0.5, 0.5, 0.5]], "relaxed_in": "revPBE+D3", "starting_structure": "a calculated one from the Materials Project", "before_relaxation": {"space_group": "Fm-3m", "cell": {"a": 4.634}, "sites": [["Hf", "4a", 0, 0, 0], ["C", "4b", 0.5, 0.5, 0.5]]}}, "notes_on_the_results": {"notes": ["Relaxed HfC: space group Fm-3m, 2 atoms in the primitive cell, 12.26 Å³ per atom, 12.90 g/cm³", "Neighbours: Hf has 6 C at 2.31 Å and 12 Hf at 3.26 Å [HfC₆ octahedron]. C has 6 Hf at 2.31 Å.", "Formation energy: −1.013 eV per atom, from hcp Hf (space group P6_3/mmc) and graphite (space group P6_3/mmc).", "Magnetism: no moments. No lower state came from starting with parallel spins.", "Band gap (revPBE+D3): none, so it is a metal. Its electrons could fill whole bands, but these overlap the next by at least 1.47 eV. The density of states at the Fermi level, averaged over about 0.1 eV, is 0.14 per eV per atom."]}, "run_times": {"this_calculation": ["revPBE+D3 single point, 4 runs (2 atoms): from 1 s (7×7×7 k-mesh, spin-polarised) to 3 s (13×13×13 k-mesh, spin-polarised, light settings) on 4 vCPUs (AMD EPYC), summing to 7 s.", "revPBE+D3 relaxation, 2 runs (2 atoms): 3 s (15×15×15 k-mesh, 5 steps) and 5 s (20×20×20 k-mesh, 4 steps) on 4 vCPUs (AMD EPYC).", "revPBE+D3 single point with band energies (2 atoms, 12×12×12 k-mesh, bands at 256 k-points): 3 s on 4 vCPUs (AMD EPYC).", "s-dftd3, D3 dispersion energies at several volumes (2 atoms): 1 s on 4 vCPUs (Intel Xeon).", "Together these used 76 vCPU-seconds."]}}